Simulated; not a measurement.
{"formula": "La6As3SeS2", "space_group": "C2/m", "property": "electric field gradients and quadrupole couplings", "method": {"name": "r²SCAN+rVV10", "program": "dft", "known_error": "In our tests on 74 crystals, 83 quadrupole couplings of various elements lay typically 10% from the measured ones, and within 25% four times in five, though small ones can be far off."}, "notes": ["The gradients are for atoms at rest. Vzz is the tensor's principal value of largest size. A coupling is the size of eQVzz/h, for the isotope's tabulated quadrupole moment Q (Stone, IAEA, INDC(NDS)-0833, 2021). A site's number counts its element's sites in the structure's order."], "caution": "Some of these results are doubtful; see the notes after them.", "structure": {"cell": {"a": 18.65, "b": 4.291, "c": 8.559, "beta": 102.85}, "sites": [["La", "4i", 0.1672, 0, 0.0822], ["La", "4i", 0.169, 0, 0.5859], ["La", "4i", 0.4991, 0, 0.2441], ["As", "2a", 0, 0, 0], ["As", "4i", 0.3342, 0, 0.6672], ["Se", "2c", 0, 0, 0.5], ["S", "4i", 0.3328, 0, 0.1662]], "relaxed_in": "r²SCAN+rVV10", "starting_structure": "a calculated one from the Alexandria database"}, "values": {"sites": {"La1": {"Vzz_1e21_V_per_m2": 0.81, "asymmetry": 0.0, "isotope": "139La", "quadrupole_coupling_size_MHz": 4.03, "highest_NQR_line_MHz": 0.864}, "La2": {"Vzz_1e21_V_per_m2": -0.92, "asymmetry": 0.79, "isotope": "139La", "quadrupole_coupling_size_MHz": 4.57, "highest_NQR_line_MHz": 0.914}, "La3": {"Vzz_1e21_V_per_m2": 1.23, "asymmetry": 0.36, "isotope": "139La", "quadrupole_coupling_size_MHz": 6.14, "highest_NQR_line_MHz": 1.3}, "As1": {"Vzz_1e21_V_per_m2": 1.61, "asymmetry": 0.48, "Vzz_axis": "at 71° to its shortest bond (to La)", "isotope": "75As", "quadrupole_coupling_size_MHz": 12.1, "highest_NQR_line_MHz": 6.29}, "As2": {"Vzz_1e21_V_per_m2": 1.23, "asymmetry": 0.43, "Vzz_axis": "at 64° to its shortest bond (to La)", "isotope": "75As", "quadrupole_coupling_size_MHz": 9.23, "highest_NQR_line_MHz": 4.76}, "Se": {"Vzz_1e21_V_per_m2": -1.73, "asymmetry": 0.41}, "S": {"Vzz_1e21_V_per_m2": -0.7, "asymmetry": 0.12, "isotope": "33S", "quadrupole_coupling_size_MHz": 1.18, "highest_NQR_line_MHz": 0.589}}}, "ground_state": {"method": "r²SCAN+rVV10", "program": "dft", "energy_above_hull_meV_per_atom": 5, "magnetic_order": "none"}, "notes_on_the_results": {"notes": ["At As1, a coarser mesh of k-points changes the gradient by 6%.", "At As2, a coarser mesh of k-points changes the gradient by 9%.", "By Löwdin's projections, As1's p orbital along the axis of Vzz holds 1.31 electrons, and the two across it 1.31 each on average; As2's p orbital along the axis of Vzz holds 1.31 electrons, and the two across it 1.31 each on average. These counts move charge from anions to cations, so they compare only between sites with like neighbours, and to about 0.03 electron. In our tests an imbalance of under 0.2 electron followed the gradient poorly.", "At La1, La2, La3, Se and S, a coarser mesh of k-points may change the gradient by up to a quarter, or by 0.04 × 10²¹ V/m² where it is small."]}, "run_times": {"this_property": ["r²SCAN+rVV10 single point with electric field gradients, 2 runs (12 atoms): 19 s (288 k-points) and 34 s (648 k-points) on 16 vCPUs (AMD EPYC).", "r²SCAN+rVV10 single point (12 atoms, 288 k-points): 24 s on 16 vCPUs (AMD EPYC).", "Together these used 21 vCPU-minutes."]}}